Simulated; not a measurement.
{"material": "amorphous Fe₅₅P₁₉Co₁₈B₈", "nominal_atomic_percent": {"B": 8.0, "Co": 18.0, "Fe": 55.0, "P": 19.0}, "how_its_cells_were_made": "The learned potential PET-OMat-S 1.0 cooled 4 melts of about 100 atoms (starting temperature 2400 to 2800 K) at 67 to 77 K/ps, with its pressure corrected to DFT's, to 45% of their starting temperature, and then to 300 K in a few ps. VASP, in r²SCAN at one k-point, with collinear spin from a ferromagnetic start, then relaxed each glass's atoms and volume at 0 K. So fast a quench leaves more disorder than a real glass has, and the composition may really crystallise or unmix.", "cell": "Number 3 of 4. One cell's values scatter about the glass's.", "atoms_in_the_cell": {"B": 8, "Co": 18, "Fe": 54, "P": 18}, "structure": {"method": "A learned potential's quench, relaxed in r²SCAN by VASP.", "cubic_cell_side_angstrom": 10.267, "positions_angstrom": {"B": [[6.2, 3.43, 1.48], [7.93, 3.4, 0.99], [4.07, 2.8, 4.85], [2.14, 3.71, 7.24], [5.12, 3.06, 8.48], [5.82, 4.59, 2.76], [6.73, 5.88, 5.91], [0.25, 2.11, 5.48]], "Co": [[2.54, 6.96, 4.99], [4.26, 5.61, 3.49], [2.76, 8.97, 3.14], [8.29, 4.68, 5.41], [5.38, 1.69, 5.97], [8.97, 1.41, 4.42], [0.59, 9.66, 8.79], [5.35, 9.72, 7.16], [6.5, 7.91, 5.85], [9.73, 4.24, 1.48], [5.19, 9.92, 2.1], [7.64, 7.72, 9.8], [6.01, 9.72, 9.77], [4.65, 5.13, 8.64], [7.97, 6.51, 7.38], [2.2, 8.98, 0.58], [4.72, 5.94, 6.0], [2.21, 4.84, 2.57]], "Fe": [[2.47, 5.61, 10.22], [8.51, 0.02, 10.1], [7.59, 0.29, 6.33], [4.69, 7.93, 4.06], [8.94, 7.32, 2.39], [6.72, 1.49, 8.44], [5.82, 7.2, 1.69], [4.67, 4.89, 1.01], [6.61, 4.13, 7.32], [5.56, 7.26, 8.07], [3.38, 9.1, 8.48], [6.57, 1.13, 3.53], [2.97, 0.87, 1.86], [4.12, 3.66, 6.79], [7.32, 5.32, 1.5], [9.2, 8.57, 7.0], [1.5, 8.23, 6.93], [4.83, 2.05, 0.16], [6.65, 6.21, 3.87], [0.22, 0.23, 6.2], [0.52, 3.98, 6.16], [0.01, 3.44, 3.89], [9.15, 1.94, 2.03], [0.41, 0.6, 0.81], [8.91, 2.49, 6.81], [3.83, 0.91, 4.02], [1.26, 7.03, 2.11], [2.48, 5.8, 7.52], [1.35, 2.58, 2.18], [8.47, 5.17, 9.63], [7.52, 3.36, 3.17], [1.08, 0.78, 3.82], [2.58, 4.54, 5.04], [2.37, 2.02, 5.79], [4.17, 7.35, 10.1], [0.51, 5.82, 4.04], [0.59, 8.35, 4.54], [6.51, 3.75, 9.77], [8.8, 2.59, 9.51], [3.05, 3.43, 9.08], [2.89, 9.63, 5.51], [4.69, 2.8, 2.81], [8.62, 7.18, 4.92], [4.13, 1.29, 8.08], [8.93, 9.86, 2.49], [6.96, 1.47, 1.07], [10.09, 6.96, 8.63], [0.89, 2.12, 7.98], [6.97, 8.78, 3.55], [2.31, 1.11, 9.71], [0.2, 6.3, 6.36], [9.94, 8.34, 0.37], [0.67, 4.45, 8.77], [5.68, 4.07, 4.85]], "P": [[9.06, 4.6, 7.54], [3.98, 7.91, 6.57], [8.73, 5.26, 3.32], [7.31, 2.55, 5.36], [3.49, 7.1, 2.03], [8.9, 9.53, 4.78], [0.15, 6.02, 0.42], [3.13, 3.25, 1.11], [6.26, 6.04, 9.86], [0.8, 9.2, 2.29], [9.14, 0.69, 8.07], [7.13, 8.85, 7.99], [4.04, 10.06, 0.15], [2.12, 0.33, 7.42], [0.67, 2.76, 0.03], [5.5, 9.9, 5.01], [7.2, 9.06, 1.28], [1.9, 7.64, 9.17]]}}, "density": {"method": "The volume that VASP's r²SCAN gave after the learned potential's quench.", "known_error": "Against 31 measured amorphous metals it was 3% high on average, and its root-mean-square error in a change was 9%.", "g_per_cm3": 7.24}}